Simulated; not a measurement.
{"material": "amorphous Ta₇₂Si₂₈ oxide", "family": "amorphous high-κ oxides", "design": {"base": "Ta", "second": "Si", "second_percent": 28, "third": null, "third_percent": 0, "fourth": null, "fourth_percent": 0, "nitrogen": 0}, "nominal_atomic_percent": {"O": 70.24, "Si": 8.33, "Ta": 21.43}, "method": "One cell of this glass, which learned potentials quenched from the melt and DFT then relaxed. One cell's values scatter about the glass's. Springs kept the hot anions from pairing. So fast a quench leaves more disorder than a real glass has, and the composition may really crystallise or unmix. VASP then calculated the cells in r²SCAN+rVV10 at one k-point, without spin. A cell counts as relaxed if no force is over 0.15 eV/Å. A learned potential proposes how the ions follow a strain or a field, and directions in which it slides are pinned. That can leave one cell's modulus a fifth too high. The moduli are Voigt's averages, an upper bound. Neighbours are counted within 1.32 times the cation's usual distance to its three nearest anions, and their means are over the cations. The mean bond length averages each kind of bond's median. The formation energy is from the elements' crystals and molecules, whose runs had their own cutoff and k-meshes, with no correction. The electrons' responses are plain r²SCAN's. The spectrum is of independent electrons on a finer mesh, with the empty bands raised by HSE06's shift. Tauc's line is fitted where α is 30,000 to 200,000 per cm, and no gap is given where it ends well below the cells' lowest transitions. The index is at 633 nm, from ε∞ in a finite field, with that spectrum's dispersion.", "check_against_measurements": {"summary": "Against measurements on dense films and bulk glasses of oxides and oxynitrides, this method's mean error, and its root-mean-square error in a change, were: density 1% low and 5% (45 cases); Young's modulus 18% low and 21% (29 cases); index 1% high and 3% (34 cases); dielectric constant κ 3% low and 37% (76 cases); Tauc gap 13% low and 23% (31 cases, and 1 with no value). Over amorphous materials of all sorts, they were 1% high and 2% for 50 bond lengths, and 1% high and 13% for 53 coordination numbers. No formation energy or thermal conductivity was compared.", "properties": {"density": {"bar": "met", "least_change_taken_as_resolved": "12%"}, "Young's modulus": {"bar": "missed, with an error in a change of 21% (23% among films), against a bar of 11% and 64% for predicting no change", "least_change_taken_as_resolved": "26%"}, "refractive index": {"bar": "missed, with an error in a change of 4.1% among films, against a bar of 3.5% and 19% for predicting no change", "least_change_taken_as_resolved": "7%"}, "dielectric constant κ": {"bar": "missed, with an error in a change of 37% (45% among films), against a bar of 15% and 90% for predicting no change", "least_change_taken_as_resolved": "57%"}, "Tauc gap": {"bar": "missed, with an error in a change of 23%, against a bar of 9% and 39% for predicting no change", "least_change_taken_as_resolved": "26%"}, "mean bond length": {"bar": "missed, with an error in a change of 2.7% among films, against a bar of 2% and 22% for predicting no change", "least_change_taken_as_resolved": "4%"}, "mean coordination number": {"bar": "missed, with an error in a change of 13% (15% among films), against a bar of 10% and 69% for predicting no change", "least_change_taken_as_resolved": "17%"}}}, "atoms_in_the_cell": {"O": 71, "Si": 8, "Ta": 22}, "density_g_per_cm3": 6.027, "youngs_modulus_gpa": 60.864, "mean_coordination": 5.1, "mean_bond_length_angstrom": 1.879, "formation_energy_ev_per_atom": -2.98, "static_dielectric_constant": 12.161, "refractive_index": 1.911, "tauc_gap_ev": 4.812, "bulk_modulus_gpa": 36.305, "shear_modulus_gpa": 24.932, "electronic_dielectric_constant": 3.526, "hse06_gap_between_levels_at_gamma_ev": 4.763, "failures": [], "structure_from_the_learned_potential": {"cubic_cell_side_angstrom": 11.51, "positions_angstrom": {"O": [[2.482, 8.545, 8.643], [2.477, 2.376, 7.98], [6.518, 0.101, 8.282], [8.665, 4.412, 7.339], [0.163, 8.122, 9.317], [7.86, 8.855, 1.504], [10.661, 11.411, 4.545], [4.508, 11.362, 6.384], [10.7, 3.003, 4.359], [2.846, 5.315, 0.284], [10.256, 7.109, 3.074], [3.42, 2.097, 1.578], [4.308, 2.748, 9.887], [3.303, 6.369, 7.904], [3.568, 2.276, 5.298], [10.132, 10.067, 7.23], [7.91, 3.024, 5.142], [6.899, 6.959, 3.799], [10.138, 7.7, 5.734], [4.848, 9.608, 9.843], [11.106, 10.748, 10.811], [8.694, 1.954, 2.807], [8.621, 7.023, 8.048], [5.719, 3.001, 6.316], [9.797, 4.204, 2.047], [1.229, 7.414, 6.17], [0.745, 9.588, 1.782], [3.149, 9.393, 4.714], [5.313, 5.123, 10.812], [10.516, 5.582, 11.056], [4.362, 11.249, 0.676], [7.255, 4.349, 2.814], [1.917, 0.615, 5.999], [6.788, 3.02, 8.882], [8.713, 9.095, 4.037], [1.457, 3.151, 3.004], [3.599, 0.353, 9.079], [4.789, 9.021, 7.409], [10.091, 8.453, 0.171], [8.471, 10.483, 11.148], [9.457, 0.278, 9.074], [4.397, 0.068, 3.459], [5.951, 2.262, 0.555], [9.224, 5.328, 4.916], [8.262, 10.722, 5.788], [0.484, 5.27, 4.412], [0.721, 3.837, 0.482], [7.817, 3.992, 11.152], [4.869, 4.638, 4.429], [1.362, 5.635, 9.412], [6.719, 0.128, 1.892], [0.12, 9.182, 4.228], [2.118, 9.822, 11.008], [7.842, 7.94, 10.476], [8.446, 1.419, 7.14], [1.294, 3.262, 5.787], [6.112, 7.126, 8.747], [9.343, 1.259, 0.033], [9.723, 10.835, 2.107], [5.483, 2.351, 3.511], [1.856, 11.102, 3.464], [4.94, 6.101, 1.657], [3.587, 8.843, 1.771], [0.379, 1.014, 1.721], [7.629, 9.37, 8.314], [2.021, 1.839, 10.75], [8.146, 6.377, 1.352], [11.203, 5.875, 7.478], [1.743, 7.324, 3.361], [1.05, 7.34, 0.316], [4.14, 7.48, 10.882]], "Si": [[4.268, 6.027, 0.149], [4.963, 3.028, 4.896], [0.679, 3.649, 4.327], [8.55, 8.902, 0.043], [2.29, 2.153, 6.381], [7.534, 7.874, 8.884], [9.691, 11.477, 10.594], [3.028, 1.849, 9.461]], "Ta": [[4.895, 10.815, 8.172], [1.602, 2.348, 1.162], [8.488, 0.628, 1.632], [3.306, 11.255, 4.934], [9.938, 9.816, 5.389], [8.411, 11.016, 7.652], [11.495, 11.04, 2.876], [0.297, 8.937, 10.973], [4.286, 7.756, 8.705], [9.032, 3.706, 3.867], [0.983, 5.576, 11.189], [9.067, 4.996, 0.572], [9.555, 6.025, 6.774], [5.936, 5.509, 3.137], [3.843, 9.636, 11.505], [8.479, 7.695, 2.881], [5.996, 3.382, 10.544], [0.17, 7.131, 4.502], [7.502, 2.956, 7.076], [1.415, 7.08, 8.025], [2.217, 9.074, 3.018], [5.068, 1.184, 2.0]]}}, "structure_relaxed_by_dft": {"cubic_cell_side_angstrom": 11.375, "positions_angstrom": {"O": [[2.437, 8.313, 8.593], [2.642, 2.264, 7.931], [6.438, 0.451, 8.027], [8.2, 4.767, 7.286], [0.107, 8.037, 9.185], [7.56, 8.956, 1.452], [10.604, 11.296, 4.467], [4.553, 11.015, 6.243], [10.622, 2.837, 4.352], [2.797, 5.16, 0.452], [9.96, 7.073, 2.964], [3.652, 2.105, 1.436], [4.5, 2.397, 9.888], [3.203, 6.156, 7.694], [3.514, 2.008, 5.194], [9.844, 10.027, 7.178], [7.616, 3.669, 5.049], [6.849, 6.847, 3.833], [9.9, 7.714, 5.7], [4.801, 9.308, 9.657], [10.943, 10.713, 10.537], [8.549, 2.098, 2.836], [8.601, 7.403, 8.017], [5.611, 2.72, 6.282], [9.85, 4.426, 2.224], [1.036, 7.159, 6.082], [0.587, 9.469, 1.689], [3.004, 9.08, 4.671], [5.259, 4.827, 10.88], [10.371, 5.544, 10.989], [4.458, 10.932, 0.638], [7.29, 4.371, 2.548], [1.905, 0.403, 6.103], [6.85, 3.078, 8.823], [8.575, 9.137, 3.939], [1.589, 2.896, 3.026], [3.7, 0.134, 8.9], [4.671, 8.726, 7.207], [9.829, 8.524, 0.142], [8.31, 10.679, 11.027], [9.254, 0.547, 8.906], [4.274, 11.265, 3.387], [6.43, 1.858, 0.573], [9.635, 5.373, 4.974], [8.145, 10.824, 5.604], [0.672, 5.053, 4.277], [0.697, 3.717, 0.522], [7.847, 3.931, 11.115], [4.798, 4.414, 4.425], [1.404, 5.489, 9.376], [6.747, 11.347, 2.179], [0.068, 8.949, 4.193], [2.073, 9.714, 10.847], [7.527, 8.254, 10.293], [8.506, 1.701, 6.81], [1.316, 3.066, 5.8], [6.086, 6.971, 8.6], [9.382, 1.5, 0.011], [9.529, 10.996, 2.0], [5.518, 2.149, 3.491], [1.755, 10.89, 3.47], [4.899, 5.993, 1.78], [3.357, 8.653, 1.74], [0.53, 0.963, 1.543], [7.066, 9.518, 8.047], [2.125, 1.715, 10.6], [7.98, 6.516, 1.181], [10.953, 5.778, 7.665], [1.442, 7.077, 3.191], [0.993, 7.286, 0.307], [4.119, 7.245, 10.806]], "Si": [[4.24, 5.833, 0.274], [4.901, 2.805, 4.827], [0.777, 3.453, 4.309], [8.317, 9.077, 0.032], [2.315, 1.958, 6.376], [7.306, 8.025, 8.719], [9.6, 0.216, 10.411], [3.173, 1.618, 9.356]], "Ta": [[5.08, 10.517, 8.011], [1.767, 2.311, 1.112], [8.229, 0.911, 1.49], [3.203, 10.939, 4.914], [9.813, 9.757, 5.302], [8.239, 11.19, 7.432], [11.302, 10.969, 2.708], [0.22, 8.889, 10.82], [4.218, 7.513, 8.529], [9.059, 3.72, 3.846], [0.969, 5.492, 11.136], [8.954, 5.042, 0.701], [9.399, 6.157, 6.845], [5.918, 5.338, 3.202], [3.773, 9.345, 11.342], [8.218, 7.76, 2.782], [6.109, 3.169, 10.527], [11.301, 6.812, 4.424], [7.347, 3.099, 6.956], [1.342, 6.884, 7.927], [1.974, 8.823, 3.024], [5.076, 0.905, 2.017]]}}, "run_times": ["melt and quench on the learned potential PET-MAD-S 1.6 (with VASP's single points, to correct its pressure), 6 runs (101 to 104 atoms): 5,160 to 9,896 s each on 4 vCPUs (AMD EPYC).", "r²SCAN+rVV10 relaxation in VASP, 6 runs (101 to 104 atoms): 388 to 2,148 s each on 16 vCPUs (AMD EPYC, Intel Xeon).", "r²SCAN response to a field in VASP, 4 runs (101 to 104 atoms): 1,765 to 2,990 s each on 16 vCPUs (AMD EPYC).", "r²SCAN+rVV10 force constants in VASP, 4 runs (101 to 104 atoms): 530 to 1,048 s each on 16 vCPUs (AMD EPYC, Intel Xeon).", "r²SCAN+rVV10 elastic constants in VASP, 6 runs (101 to 104 atoms): 1,096 to 1,418 s each on 16 vCPUs (AMD EPYC, Intel Xeon).", "HSE06 levels in VASP, 4 runs (101 to 104 atoms): 207 to 288 s each on 16 vCPUs (AMD EPYC, Intel Xeon).", "r²SCAN optical spectrum in VASP, 4 runs (101 to 104 atoms): 538 to 1,349 s each on 16 vCPUs (AMD EPYC)."]}